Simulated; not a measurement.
{"formula": "LiScPtIn", "space_group": "F-43m", "property": "orbital make-up of the electronic states", "method": {"name": "r²SCAN, with Löwdin's projections of the states", "program": "our DFT code", "known_error": "In our tests on 61 crystals, our DFT code and VASP agreed within 0.05 eV on a centre and 1 point on a share nine times in ten, but another choice of orbitals often changes a share by 10 to 60% of itself, and typically moves a centre by 0.1 eV, or by 0.3 for an early metal's d and 0.7 for a metal's p."}, "notes": ["Our DFT code projects the states on free atoms' orbitals, made orthogonal by Löwdin's method, and our own script averages over energy, so counts and shares are approximate.", "A shell's centre is the mean energy of the middle 80% of its filled states, over all its element's atoms, and its marks are the means around their 10% and 90% points. Its count includes its share of the bonds, so a formally empty shell has one too.", "Energies are from the Fermi level, and states are counted down to −12 eV, or −17 for Sc 3d, In 5s and In 5p. A shell may have gaps between its marks, so its centre is a mean and needn't be a level. Weight in a distant band can pull a mark far out, and the centre too.", "Densities of states are of both spins, and are converged to about 5%, except beside narrow peaks and in dips. Those at the Fermi level are averaged over about 0.1 eV, so beside a steep edge they take in its tail.", "The rest of the states lies in shells that aren't named, such as most elements' outer s, or in no orbital, as between the atoms. Most metals' empty p shells aren't projected on, so their neighbours' counts and shares take in part of that weight.", "The d shell of Sc is wide enough to take in part of the neighbours' states, so its weight in the filled states and at the Fermi level can be too high.", "These states are calculated without spin–orbit coupling, which would split In 5p and Pt 5d."], "values": {"filled_shells": {"Sc 3d": {"electrons_per_atom": 1.8, "centre_eV": -1.95, "lower_mark_eV": -4.9, "upper_mark_eV": -0.1}, "Pt 5d": {"electrons_per_atom": 9.0, "centre_eV": -3.36, "lower_mark_eV": -4.2, "upper_mark_eV": -2.4}, "In 5s": {"electrons_per_atom": 1.2, "centre_eV": -6.01, "lower_mark_eV": -7.6, "upper_mark_eV": -2.0}, "In 5p": {"electrons_per_atom": 2.8, "centre_eV": -2.37, "lower_mark_eV": -4.9, "upper_mark_eV": -0.3}}, "states_at_the_fermi_level_per_eV_per_atom": 0.66, "mean_states_per_eV_per_atom_in_ranges_from_the_fermi_level": {"−1.5 to 0 eV": 0.5, "−0.3 to 0 eV": 0.69, "0 to 0.3 eV": 0.59, "0 to 1.5 eV": 0.18}, "shares_at_the_fermi_level_percent": {"Sc 3d": 49, "In 5p": 31, "Pt 5d": 10, "In 5s": 1, "the rest": 9}, "states_at_the_fermi_level_per_eV_per_atom_of_its_element": {"Sc 3d": 1.29, "Pt 5d": 0.26, "In 5s": 0.021, "In 5p": 0.81}}, "structure": {"cell": {"a": 6.52}, "sites": [["Li", "4a", 0, 0, 0], ["Sc", "4c", 0.25, 0.25, 0.25], ["Pt", "4b", 0.5, 0.5, 0.5], ["In", "4d", 0.75, 0.75, 0.75]], "relaxed_in": "r²SCAN", "starting_structure": "a calculated one from the Open Quantum Materials Database"}, "ground_state": {"method": "r²SCAN", "program": "our DFT code", "energy_above_hull_meV_per_atom": 0, "magnetic_order": "none"}, "notes_on_the_results": {"notes": ["Within 1.5 eV of the Fermi level the density of states, per eV and atom and averaged over about 0.1 eV, is highest (0.73) at −0.35 eV. It stays above half of that from −0.93 to +0.38 eV. Unaveraged, it is under 0.002, as in a gap or a very light band, from about +0.58 to +1.38 eV."]}, "run_times": {"this_property": ["Our DFT code, r²SCAN single point with density of states (4 atoms, 10×10×10 k-mesh, 18×18×18 k-mesh for the density of states): 26 s on 4 vCPUs (Intel Xeon)."]}}